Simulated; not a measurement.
{"formula": "SrSe2O5", "space_group": "P-1", "property": "surface energy and band edges", "of": {"face": "(1 0 0)", "termination": "O, with O at 0.55 Å and 2 Se at 1.16 Å beneath it as cut"}, "method": {"name": "r²SCAN on a slab, with HSE06 for the band edges that are marked so", "program": "dft", "known_error": "In our tests on ten faces, ionisation energies were on average 0.4 eV off in HSE06 and 0.8 in r²SCAN, and up to 1.1 and 1.7 too low (MgO), and seven faces' affinities 0.3 and 0.4 eV off on average, and up to 0.9 and 1.2; the surface energy is untested."}, "notes": ["The band edges are the crystal's own, and leave out the face's states in the gap.", "The cut isn't flat, but goes round some atoms.", "The cut breaks 10.5 Sr–O (2.59 to 2.75 Å) bonds per nm², for the two new faces together.", "The slab is bare and stoichiometric. A learned potential (PET-OMat) chose its cut and starting positions, from which r²SCAN relaxed it, with its middle held. A reconstruction may have been missed.", "The remaining notes are on the crystal's structure and ground state.", "The gap in r²SCAN is typically 20 to 30% too narrow, by our tests."], "values": {"surface_energy_J_per_m2": 0.36, "ionisation_energy_eV": 6.83, "electron_affinity_eV": 3.07, "ionisation_energy_hse06_eV": 7.47, "electron_affinity_hse06_eV": 2.73, "gap_at_face_eV": 3.58, "filled_surface_states_above_valence_top_eV": 0.19, "tensile_surface_stress_averaged_over_directions_N_per_m": 0.3, "outer_atoms_move_out_from_slab_middle_A": {"O": 0.04}}, "structure": {"cell": {"a": 6.932, "b": 6.993, "c": 10.909, "alpha": 85.22, "beta": 81.45, "gamma": 79.67}, "sites": [["Sr", "2i", 0.1838, 0.1081, 0.2567], ["Sr", "2i", 0.3058, 0.142, 0.6079], ["Se", "2i", 0.0826, 0.6645, 0.1211], ["Se", "2i", 0.1987, 0.6607, 0.4589], ["Se", "2i", 0.3743, 0.2306, 0.9331], ["Se", "2i", 0.3822, 0.6654, 0.714], ["O", "2i", 0.0321, 0.2754, 0.4726], ["O", "2i", 0.038, 0.7887, 0.2513], ["O", "2i", 0.1629, 0.402, 0.877], ["O", "2i", 0.1852, 0.8385, 0.7339], ["O", "2i", 0.1973, 0.4472, 0.1645], ["O", "2i", 0.2598, 0.0683, 0.0199], ["O", "2i", 0.2928, 0.8673, 0.4459], ["O", "2i", 0.3163, 0.528, 0.5956], ["O", "2i", 0.4495, 0.212, 0.3691], ["O", "2i", 0.4696, 0.1297, 0.7991]], "relaxed_in": "r²SCAN", "starting_structure": "a calculated one from the Materials Project", "slab": {"atoms": 96, "thickness_A": 20.3, "surface_cell": {"a": 6.99, "b": 10.91, "gamma": 85.2}}}, "ground_state": {"method": "r²SCAN", "program": "dft", "energy_above_hull_meV_per_atom": 0, "magnetic_order": "none"}, "run_times": {"this_property": ["The learned potential PET-OMat, first guess at the structure, which DFT may not use (32 atoms): 11 s on 4 vCPUs (Intel Xeon).", "The learned potential PET-OMat, screening and relaxations of candidate slabs, 3 runs (at most 128 atoms): from 4.3 min (1 face) to 16 min (13 faces) on 16 vCPUs (AMD EPYC), summing to 25 min.", "r²SCAN relaxation in a fixed cell, 6 runs (cell with vacuum): from 36 s (96 atoms, 6 k-points, 6 steps) to 2.3 min (64 atoms, 6 k-points, 9 steps) on 16 vCPUs, summing to 6.7 min.", "r²SCAN single point, 11 runs: from 5 s (32 atoms, 24 k-points) to 71 s (96 atoms, 6 k-points, cell with vacuum) on 16 vCPUs, summing to 5.1 min.", "r²SCAN single point (32 atoms, 4 k-points, cell with vacuum): 41 s on 4 vCPUs (Intel Xeon).", "r²SCAN single point with band energies, 4 runs: from 6 s (32 atoms, 18 k-points, bands at 1 k-point) to 82 s (64 atoms, 9 k-points, bands at 20 k-points, cell with vacuum) on 16 vCPUs, summing to 3.3 min.", "r²SCAN single point with band energies (32 atoms, 12 k-points, bands at 1 k-point): 33 s on 4 vCPUs (Intel Xeon).", "HSE06 single point with band energies (32 atoms, 12 k-points, bands at 4 k-points): 56 s on 16 vCPUs (AMD EPYC).", "HSE06 single point, 3 runs (4 k-points, cell with vacuum): from 49 s (32 atoms) to 2.9 min (64 atoms) on 16 vCPUs (Intel Xeon), summing to 6.3 min.", "Together these used 13 vCPU-hours.", "These runs were for 3 cuts of its faces together."]}}